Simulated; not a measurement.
{"formula": "K2CeCuF8", "space_group": "P-1", "property": "refractive index and optical absorption", "method": {"name": "r²SCAN by independent particles, moved to HSE06's gap, without excitons, local fields, phonons or spin–orbit coupling", "program": "dft", "known_error": "We have no test on magnets, and in our tests on 54 other crystals with direct gaps over 1.2 eV, it missed the refractive index measured below the gap by 3% on average."}, "notes": ["The onsets share the error of HSE06's gap. In our tests on 44 magnetic insulators of 3d metals, HSE06 missed the measured gap, mostly an edge of absorption, by 0.7 eV on average, and was usually too wide.", "Coordinates of k are in the reciprocal axes of the conventional cell.", "The remaining notes are on the crystal's structure and ground state.", "r²SCAN can choose the wrong magnetic order, or give one to a crystal that really has none."], "caution": "Some of these results are doubtful; see the notes after them.", "values": {"refractive_index_at_long_wavelengths": 1.54, "electronic_permittivity": 2.39, "refractive_index_at_589_nm": 1.57, "refractive_index_at_589_nm_by_polarisation": {"at 38° from a": 1.51, "at 41° from b": 1.57, "nearly perpendicular to the ab plane": 1.64}, "birefringence_at_long_wavelengths": 0.097, "birefringence_at_589_nm": 0.127, "abbe_number": 21, "onset_of_direct_absorption_at_1_per_μm_eV": 3.4, "onset_above_band_gap_eV": 0.2, "onset_of_direct_absorption_at_10_per_μm_eV": 3.57, "direct_absorption_at_589_nm_per_μm": 0, "efficiency_of_an_ideal_solar_cell_0.5_μm_thick_by_direct_absorption_percent": 1.8}, "structure": {"cell": {"a": 4.03, "b": 5.963, "c": 8.025, "alpha": 83.18, "beta": 87.23, "gamma": 87.96}, "sites": [["K", "2i", 0.4704, 0.4553, 0.2753], ["Ce", "1a", 0, 0, 0], ["Cu", "1b", 0, 0, 0.5], ["F", "2i", -0.0001, 0.124, 0.264], ["F", "2i", 0.0315, 0.304, 0.8331], ["F", "2i", 0.3309, 0.7909, 0.458], ["F", "2i", 0.4934, 0.807, 0.962]], "relaxed_in": "r²SCAN", "starting_structure": "a calculated one from the Alexandria database"}, "ground_state": {"method": "r²SCAN", "program": "dft", "energy_above_hull_meV_per_atom": 74, "magnetic_order": "ferromagnetic", "kind_of_order_is_decided_in_this_method": false}, "notes_on_the_results": {"notes": ["Every transition is moved up by 2.11 eV, which makes the least direct gap 3.26 eV, as in HSE06. The band gap in HSE06 is 3.20 eV, and without phonons nothing is absorbed between the two.", "The transition across r²SCAN's least direct gap, at the zone-boundary point k = (0.5, 0, 0.5), is forbidden or nearly so: its Kane energy 2|p|²/m is under 0.01 eV. No transition at that point up to 3.0 eV higher has a mean Kane energy of 1 eV.", "Some polarisation reaches 1 per μm at 3.35 eV, and at 5.12 eV all of them do, a spread of 1.77 eV. The first polarisation lies at 39° from c and the last at 23° from b, 71° apart. In between, the strongest absorption falls back to 0.63 per μm, at 4.36 eV.", "Up to 10 eV, the mean ε₂, smoothed by 0.1 eV, has 5 peaks, of which the lowest in energy and the most prominent are 0.96 at 3.6 eV, 1.4 at 5.9 eV, 1.6 at 7.8 eV and 1.2 at 8.3 eV.", "Sunlight (AM1.5G) offers 1.1 mA/cm² above the band gap of 3.20 eV, of which a film 500 nm thick on a mirror, with no reflection at its front, absorbs 0.7 by direct transitions. With only the radiative loss of a perfect absorber with that gap, a film's efficiency would be 1.8%. That is as uncertain as the absorption near the edge.", "The shift exceeds the gap that it corrects, so the strength of the absorption near the edge is uncertain. Where that absorption is strong, the index is uncertain too, even at long wavelengths. In a magnet one shift for all transitions is crude, and those within an ion's own shell, which colour many such crystals, are missing. r²SCAN misplaces the f levels of Ce, so the transitions from or to them are unreliable.", "The remaining notes are on the crystal's structure and ground state.", "The magnetic order is undecided, since the lowest states are too close to rank with confidence.", "Without a U, the gap in r²SCAN of a compound with moments on an open d shell can be several times too narrow."]}, "run_times": {"this_property": ["HSE06 single point with band energies (12 atoms, 40 k-points, bands at 4 k-points, spin-polarised): 2.5 min on 16 vCPUs (Intel Xeon).", "r²SCAN single point with independent-particle optics, 2 runs (12 atoms, 224 k-points, spin-polarised): 92 s (1 k-point for the optics, 29 empty bands) and 8.6 min (52 empty bands, k·p interpolation between the k-points) on 16 vCPUs (Intel Xeon).", "Together these used 3.4 vCPU-hours."]}}